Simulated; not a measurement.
{"formula": "C2H5Cl3O", "space_group": "Pca2_1", "property": "orbital make-up of the electronic states", "method": {"name": "r²SCAN+rVV10, with Löwdin's projections of the states", "program": "our DFT code", "known_error": "In our tests on 61 crystals, our DFT code and VASP agreed within 0.05 eV on a centre and 1 point on a share nine times in ten, but another choice of orbitals often changes a share by 10 to 60% of itself, and typically moves a centre by 0.1 eV, or by 0.3 for an early metal's d and 0.7 for a metal's p."}, "notes": ["Our DFT code projects the states on free atoms' orbitals, made orthogonal by Löwdin's method, and our own script averages over energy, so counts and shares are approximate.", "A shell's centre is the mean energy of the middle 80% of its filled states, over all its element's atoms, and its marks are the means around their 10% and 90% points. Its count includes its share of the bonds, so a formally empty shell has one too.", "Energies are from the valence-band top, and states are counted down to −12 eV. A shell may have gaps between its marks, so its centre is a mean and needn't be a level. Weight in a distant band can pull a mark far out, and the centre too.", "The shares of the highest filled and the lowest empty state are means over any states that are degenerate with them. Those within 0.3 eV can differ, since a flatter band nearby can outweigh that state.", "The remaining notes are on the crystal's structure and ground state.", "In a crystal of molecules, the gap in r²SCAN+rVV10 was typically 35 to 45% narrower than by G₀W₀ in our tests."], "caution": "Some of these results are doubtful; see the notes after them.", "structure": {"cell": {"a": 19.078, "b": 7.241, "c": 4.337}, "sites": [["C", "4a", 0.1129, 0.1993, 0], ["C", "4a", 0.1755, 0.7265, 0.2726], ["H", "4a", 0.155, 0.7002, 0.0423], ["H", "4a", 0.1372, 0.1371, 0.2012], ["H", "4a", 0.1316, 0.7273, 0.4348], ["H", "4a", 0.2113, 0.6145, 0.335], ["H", "4a", 0.2378, 0.9124, 0.4614], ["O", "4a", 0.2105, 0.9005, 0.2675], ["Cl", "4a", 0.0508, 0.366, 0.1204], ["Cl", "4a", 0.0721, 0.0213, 0.7867], ["Cl", "4a", 0.1807, 0.3022, 0.7779]], "relaxed_in": "r²SCAN+rVV10", "starting_structure": "a measured one from the Crystallography Open Database"}, "values": {"filled_shells": {"C 2p": {"electrons_per_atom": 2.6, "centre_eV": -4.87, "lower_mark_eV": -6.7, "upper_mark_eV": -2.1}, "H 1s": {"electrons_per_atom": 0.7, "centre_eV": -5.42, "lower_mark_eV": -10.9, "upper_mark_eV": -0.8}, "O 2p": {"electrons_per_atom": 4.9, "centre_eV": -3.02, "lower_mark_eV": -7.8, "upper_mark_eV": 0.0}, "Cl 3p": {"electrons_per_atom": 5.1, "centre_eV": -2.24, "lower_mark_eV": -5.8, "upper_mark_eV": -0.8}}, "shares_within_0.3_eV_of_the_valence_band_top_percent": {"O 2p": 71, "H 1s": 14, "C 2p": 8, "Cl 3p": 5, "the rest": 2}, "shares_within_0.3_eV_of_the_conduction_band_bottom_percent": {"Cl 3p": 44, "C 2p": 12, "H 1s": 1, "the rest": 42}, "shares_of_the_highest_filled_state_percent": {"O 2p": 71, "H 1s": 14, "C 2p": 8, "Cl 3p": 5, "the rest": 2}, "shares_of_the_lowest_empty_state_percent": {"Cl 3p": 44, "C 2p": 10, "H 1s": 2, "the rest": 44}}, "ground_state": {"method": "r²SCAN+rVV10", "program": "our DFT code", "energy_above_hull_meV_per_atom": 239, "magnetic_order": "none"}, "notes_on_the_results": {"notes": ["What a shell has below the lowest energy that is counted, as in the 2s bands of N, O and F, is left out, so its count can be short. That limit may run through a band here, so the marks and centres of H 1s may depend on it.", "The rest of the states lies in shells that aren't named, such as most elements' outer s, or in no orbital, as between the atoms. At the conduction-band bottom it is so large that the named shells are a poor description.", "The remaining notes are on the crystal's structure and ground state.", "Its volume ends 8% smaller and its cell's c ends 7% shorter than in the measured structure from which it began. The calculation leaves out thermal and zero-point expansion."]}, "run_times": {"this_property": ["Our DFT code, r²SCAN+rVV10 single point with density of states (44 atoms, 72 k-points, 312-point k-mesh for the density of states): 90 s on 16 vCPUs (AMD EPYC)."]}}